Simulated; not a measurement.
{"formula": "C12H14MnN4O14", "space_group": "P-1", "property": "effective masses", "method": {"name": "r²SCAN+U+rVV10 without spin–orbit coupling or phonons, as the bare bands' conductivity masses, averaged over each edge's carriers at 300 K", "program": "The DFT code and BoltzTraP2 26.3.1", "known_error": "We have no test on magnets or on crystals of molecules or on bands as narrow as its holes', whose masses depend strongly on the functional and the U, and whose real carriers often hop as small polarons."}, "notes": ["A carrier's mass is the harmonic mean over directions.", "The distance to the next band is the least at one k-point, among the states within 0.1 eV of the edge.", "A density-of-states mass is that of one band with both spins which would hold as many carriers.", "The moments are held in their order, which a real crystal may have lost at 300 K. Another order, even of nearly the same energy, can halve or double a heavy mass.", "Values are capped at 50 mₑ. A heavier mass is only rough, and the interpolation's noise can make it far too light.", "These masses can depend strongly on the U, and with the same U two codes differed by a quarter in one of our tests. Real carriers in such a crystal may hop as small polarons, which are left out.", "Coordinates of k are in the reciprocal axes of the conventional cell.", "The remaining notes are on the crystal's structure and ground state.", "In our tests on oxides, the gap in r²SCAN with a U missed measured ones by 0.5 eV on average, and was about as often too wide as too narrow.", "r²SCAN+U+rVV10 can choose the wrong magnetic order, or give one to a crystal that really has none."], "caution": "Some of these results are doubtful; see the notes after them.", "structure": {"cell": {"a": 7.305, "b": 7.746, "c": 8.346, "alpha": 63.85, "beta": 80.07, "gamma": 88.87}, "sites": [["Mn", "1a", 0, 0, 0], ["C", "2i", 0.1123, 0.3106, 0.099], ["C", "2i", 0.2795, 0.3616, 0.9478], ["C", "2i", 0.3596, 0.5474, 0.8618], ["C", "2i", 0.4147, 0.5406, 0.3322], ["C", "2i", 0.5055, 0.2753, 0.7576], ["C", "2i", 0.4887, 0.4047, 0.2776], ["O", "2i", -0.0023, 0.266, 0.7514], ["O", "2i", 0.0046, 0.8234, 0.8668], ["O", "2i", 0.101, 0.4135, 0.1811], ["O", "2i", 0.1525, 0.7685, 0.5054], ["O", "2i", 0.29, 0.0497, 0.9742], ["O", "2i", 0.2903, 0.1599, 0.5052], ["O", "2i", 0.4382, 0.1132, 0.2803], ["N", "2i", 0.3553, 0.2273, 0.8943], ["N", "2i", 0.4007, 0.2129, 0.3614], ["H", "2i", 0.0563, 0.7503, 0.3428], ["H", "2i", 0.0596, 0.6287, 0.2299], ["H", "2i", 0.0651, 0.7077, 0.6218], ["H", "2i", 0.186, 0.8951, 0.4919], ["H", "2i", 0.3, 0.6534, 0.9035], ["H", "2i", 0.2955, 0.5054, 0.4404], ["H", "2i", 0.4457, 0.8424, 0.2706]], "relaxed_in": "r²SCAN+U+rVV10 (U = 1.7 eV on Mn)", "starting_structure": "a measured one from the Crystallography Open Database"}, "values": {"electron_mass_mₑ": 2.4, "electron_masses_by_direction_mₑ": {"at 19° from the normal to the ac plane": 1.1, "at 13° from [10−1]": 3.9, "at 19° from [1−11]": 12}, "electron_density_of_states_mass_mₑ": 2.5, "effective_density_of_conduction_states_at_300_K_per_cm3": 1e+20, "conduction_bottom_at": "zone-boundary point k = (0.5, 0, 0)", "distance_to_the_next_conduction_band_of_its_spin_eV": 0.23, "distance_to_the_conduction_bottom_of_the_other_spin_eV": 0.04, "hole_mass_mₑ": 28, "hole_masses_by_direction_mₑ": {"at 20° from [110]": 13, "at 19° from [1−10]": 48, "at 13° from the normal to the ab plane": "over 50"}, "hole_density_of_states_mass_mₑ": 11, "effective_density_of_valence_states_at_300_K_per_cm3": 8.8e+20, "valence_top_at": "zone-boundary point k = (0.5, 0, 0)", "distance_to_the_next_valence_band_of_its_spin_eV": 0.24, "distance_to_the_valence_top_of_the_other_spin_eV": 1.56}, "ground_state": {"method": "r²SCAN+U+rVV10", "program": "dft", "energy_above_hull_meV_per_atom": 381, "magnetic_order": "ferromagnetic", "kind_of_order_is_decided_in_this_method": false}, "notes_on_the_results": {"notes": ["Holes, whose edge lies at the zone-boundary point k = (0.5, 0, 0): 12.8 mₑ at 20° from [110], 48.2 at 19° from [1−10] and 140 at 13° from the normal to the ab plane, with a harmonic mean of 28.3. Their density-of-states mass, that of one band with both spins which would hold as many carriers as all their valleys do, is 10.7 mₑ. At the edge's own wavevector, the next band of its spin lies 0.31 eV lower. Among the states within 0.1 eV of the edge, that vertical distance falls to about 0.24 eV. The other spin's edge lies about 1.56 eV lower.", "HSE06 puts the valence top at zone-boundary point k = (0.5, −0.5, 0), so the holes' masses may differ from these.", "The gap of these bands, 0.76 eV, is well under HSE06's, 1.51, so their edges may be other states than the real ones, or have other shapes.", "The remaining notes are on the crystal's structure and ground state.", "Its volume ends 7% smaller than in the measured structure from which it began. The calculation leaves out thermal and zero-point expansion.", "The magnetic order is undecided, since the lowest states are too close to rank with confidence. The spins lie 7.3 Å or more apart and hardly couple, so they would be paramagnetic at all but the lowest temperatures."]}, "run_times": {"this_property": ["r²SCAN+U+rVV10 single point with band energies, 6 runs (45 atoms, 120 k-points, spin-polarised): from 35 s (bands at 71 k-points) to 3.2 min (bands at 285 k-points) on 16 vCPUs, summing to 12 min.", "BoltzTraP2, band interpolation and Boltzmann transport (45 atoms, 6 bands, 597 irreducible k-points): 9 s on 4 vCPUs (AMD EPYC).", "Together these used 3.1 vCPU-hours."]}}